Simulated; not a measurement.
{"formula": "Ba2Ge5N8", "space_group": "Pmn2_1", "property": "band gap under pressure", "method": {"name": "r²SCAN, from cells of slightly less and more volume with the shape and atoms relaxed, at 0 K", "program": "dft", "known_error": "In our tests of r²SCAN on nine mostly stiff crystals without moments, the gap's dE/d ln V was on average 1.0 eV from the measured one and its dE/dP 7 meV per GPa, though a soft crystal's error per GPa can be many times that."}, "notes": ["The remaining notes are on the crystal's structure and ground state.", "The gap in r²SCAN is typically 20 to 30% too narrow, by our tests."], "structure": {"cell": {"a": 6.069, "b": 7.225, "c": 9.898}, "sites": [["Ba", "2a", 0, 0.1204, 0], ["Ba", "2a", 0, 0.1376, 0.3655], ["Ge", "2a", 0, 0.5821, 0.907], ["Ge", "2a", 0, 0.6001, 0.4687], ["Ge", "2a", 0, 0.9463, 0.6901], ["Ge", "4b", 0.2472, 0.6671, 0.1862], ["N", "2a", 0, 0.4135, 0.5964], ["N", "2a", 0, 0.5679, 0.0975], ["N", "2a", 0, 0.8162, 0.8509], ["N", "2a", 0, 0.8343, 0.5243], ["N", "4b", 0.2464, 0.9156, 0.1975], ["N", "4b", 0.2479, 0.5538, 0.358]], "relaxed_in": "r²SCAN", "starting_structure": "a guess, made by putting other elements into another crystal's structure, and relaxing or resizing it with learned potentials"}, "values": {"gap_slope_with_pressure_meV_per_GPa": 55.1, "gap_slope_with_log_volume_eV": -7.34, "least_direct_gap_slope_with_log_volume_eV": -7.3, "hydrostatic_bulk_modulus_GPa": 133}, "ground_state": {"method": "r²SCAN", "program": "dft", "energy_above_hull_meV_per_atom": 0, "band_gap_eV": 2.55, "magnetic_order": "none"}, "notes_on_the_results": {"notes": ["With 2% less and more volume (steps of 0.02 in ln V), and the shape and atoms relaxed, the pressure changes by +2.77 and −2.56 GPa, which is a bulk modulus of 133 GPa. Each 1% of volume changes a by 0.33%, b by 0.37% and c by 0.30%.", "The r²SCAN gap changes by +143 meV when squeezed and by −151 meV when stretched, so dE/d ln V is −7.34 eV and dE/dP is 55.1 meV per GPa.", "The least direct gap changes by +143 meV when squeezed and by −149 meV when stretched, so its dE/d ln V is −7.30 eV and its dE/dP is 54.8 meV per GPa."]}, "run_times": {"this_property": ["r²SCAN relaxation in a fixed cell, 6 runs (30 atoms, 90 k-points): from 45 s (2 steps) to 92 s (3 steps) on 16 vCPUs, summing to 6.8 min.", "r²SCAN single point with band energies, 3 runs (30 atoms, 24 k-points, bands at 54 k-points): 41 to 73 s each on 16 vCPUs (Intel Xeon), summing to 2.9 min.", "Together these used 2.6 vCPU-hours."]}}